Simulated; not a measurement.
{"film": "amorphous SiOₓ with x = 1.75", "guest": "Cd", "charge": "0", "method": "Plane-wave PAW DFT in our DFT code, at Γ, in fixed periodic cells with one added atom of the guest. Many starts were proposed by a learned potential, and r²SCAN found every structure here, with a cutoff of 330 eV, coarse grids and a held total spin. Energies are single points at those structures, with a free spin and the program's search for lower electronic states, in r²SCAN, r²SCAN+rVV10 and PBEsol at 570 eV, and in HSE06 and DD-PBE0 at 510 eV. (The cutoffs are smooth, and the program's warnings quote their upper ends, 10% higher.) Another method may prefer another site, spin or path than r²SCAN's. DD-PBE0 is PBE0 with 1/ε∞ of exact exchange, here 0.43. A full shell with a wide gap was tested for a magnetic state only in r²SCAN. There is no spin–orbit coupling, and no thermal or zero-point term. A cell's highest filled and lowest empty Kohn–Sham levels are given where they lie at the guest, shifted for its images, which can put them outside the gap.", "cells": "The film is modelled by 5 periodic cells, with no surface, which were chosen from 12 for a low energy and a wide gap. Each was built from chosen groups, with no dangling bond, by Wooten, Winer and Weaire's bond switching on our own rough springs, at a chosen 2.2 g/cm³, so its chemistry is assumed, and a deposited film has more defects. The learned potential PET-MAD-S 1.6 then relaxed each, with or without a brief anneal, and kept whichever of 30 or more local disturbances lowered it, and r²SCAN+rVV10 relaxed it to zero stress. This record uses 2 of them.", "check_against_measurements": "This film and charge haven't been checked. In the method's main check, which it missed, singly charged ions' barriers in SiO₂ and As₂Se₃ were about a quarter too low. Six looser comparisons were from 56% too low to 31% too high, and four disputed or doubtful measurements were missed by factors of 2 to 9.", "known_errors": "Cells' barriers scatter by a median 21% of their mean. A missed chain leaves a barrier too high, and a missed site too low. Searched twice as hard from another seed, 11 barriers under 2.8 eV moved by a mean of 7% (37% at worst). Higher ones are usually too high: 11 moved by a mean of 12% (39% at worst), mostly downwards. The RPA, at r²SCAN's structures, differed from 113 full shells' barriers by a mean of 4%, and VASP's r²SCAN from 14 barriers by 1%. In cells four times as large, 9 barriers at charge +1 moved by a mean of 1.4%, and 3 other saddles weren't found again. Real films have rarer and deeper traps, and other defects, than a few small cells do.", "film_alone": {"atoms_in_a_cell": {"Si": 40, "O": 70}, "density_g_per_cm3": 2.28, "r²SCAN_permittivity_at_Γ_as_a_median_of_three_cells": {"static": 4.16, "optical": 2.35}, "gap_at_Γ_eV": {"r²SCAN": 4.88, "r²SCAN+rVV10": 4.83, "PBEsol": 4.38, "HSE06": 5.78, "DD-PBE0": 8.06}}, "definitions": "A cell's barrier is the highest top on the lowest chain of hops found that takes the guest from its lowest site to a site at least 10 Å away, and counts from the lowest site. The search, in r²SCAN, pulled the guest from the low sites in many directions, ran elastic bands between some of them, converged the saddles that mattered, and relaxed to both sides of each. The other methods were run only at the first site and r²SCAN's one or two highest tops, so they can miss their own highest. It's that atom's own barrier, with no field and no other defect. The charge is the whole cell's, and the barrier has no correction for its images. The film's strain energy is that of its atoms as they stand, with the guest taken away, over the untouched film. Its lasting change compares the last site with the first, each emptied and relaxed. Two of the film's atoms count as bonded up to 0.33 Å over their covalent radii's sum, unless both are Si, Ge, B or P and they share two or more N, O or C neighbours. A bond is listed as broken or made only if their distance also changes by over 0.5 Å, and a metal's contacts with metals, Si or Ge aren't listed.", "this_charge's_mean_energy_over_the_stablest_at_mid-gap_eV": {"r²SCAN": 0.0, "HSE06": 0.0}, "mean_barrier_eV": {"r²SCAN": 1.51, "r²SCAN+rVV10": 1.49, "PBEsol": 1.29, "HSE06": 1.66, "DD-PBE0": 1.63}, "methods_spread_percent_of_r²SCAN's": 25, "methods_agree_on_the_cells'_order": true, "rates": {"about": "log₁₀ of the rate a second of such a move, from each method's mean barrier, with an assumed prefactor of 10¹³ a second, no field, and the film and the charge unchanged. An error of 0.2 eV is 1.5 powers of ten at 400 °C.", "100 °C": {"r²SCAN": -7.4, "r²SCAN+rVV10": -7.1, "PBEsol": -4.4, "HSE06": -9.4, "DD-PBE0": -9.0, "r²SCAN's_slowest_and_fastest_cells": [-12.6, -2.3]}, "400 °C": {"r²SCAN": 1.7, "r²SCAN+rVV10": 1.8, "PBEsol": 3.3, "HSE06": 0.6, "DD-PBE0": 0.8, "r²SCAN's_slowest_and_fastest_cells": [-1.2, 4.5]}}, "by_cell": {"cell 1": {"search": "95 pulls and 0 bands met 12 sites and 7 converged saddles, in 2,817 force calls, until nothing was left to try.", "barrier_eV": {"r²SCAN": 1.89, "r²SCAN+rVV10": 1.89, "PBEsol": 1.6, "HSE06": 1.98, "DD-PBE0": 1.96}, "r²SCAN": {"lowest_site": {"film's_bonds_changed": "none", "neighbours_Å": "none (the nearest is O at 3.28)", "cell's_moment_μB": 0, "highest_filled_level": {"over_the_film's_valence_edge_eV": 1.34, "share_on_the_guest": 0.76}, "film's_strain_energy_eV": 0.02, "atoms_within_3.6_Å_of_the_guest_xyz": "O 2.70 1.58 -1.00; O -2.48 -2.16 0.34; O 0.09 3.34 0.75; O -2.61 -1.06 -1.95; O 1.52 0.17 3.08; O 3.52 -0.27 0.65"}, "highest_top": {"distance_from_the_lowest_site_Å": 2.8, "film's_bonds_changed_since_then": "none", "neighbours_Å": "O 2.55, O 2.55, Si 2.77", "cell's_moment_μB": 0, "highest_filled_level": {"over_the_film's_valence_edge_eV": 2.31, "share_on_the_guest": 0.53}, "film's_strain_energy_eV": 0.66, "atoms_within_3.6_Å_of_the_guest_xyz": "O 0.68 -0.19 -2.45; O 1.59 -1.87 -0.68; O -0.78 -1.36 2.28; Si -0.91 0.23 2.61; O -2.12 1.95 -0.31; O 0.54 0.96 2.81; O 0.36 3.02 -0.18; Si 1.93 -1.16 -2.09; Si -2.32 1.57 1.29; Si -1.01 2.86 -1.06; O -0.55 2.19 -2.47; Si 0.02 0.99 -3.37"}, "hops": [{"top_eV": 1.89, "neighbours_at_the_top_Å": "O 2.55, O 2.55, Si 2.77", "next_site_eV": 0.34, "neighbours_there_Å": "none (the nearest is O at 2.84)", "guest_moves_Å": 6.2, "film's_largest_move_Å": 0.1}, {"top_eV": 1.86, "neighbours_at_the_top_Å": "O 2.56, O 2.66, Si 2.97", "next_site_eV": 0.0, "neighbours_there_Å": "none (the nearest is O at 3.28)", "guest_moves_Å": 6.6, "film's_largest_move_Å": 0.1}], "film's_bonds_changed_at_the_end": "none", "lasting_change_in_the_film_eV": 0.0}}, "cell 2": {"search": "35 pulls and 1 bands met 12 sites and 2 converged saddles, in 980 force calls, until nothing was left to try.", "barrier_eV": {"r²SCAN": 1.13, "r²SCAN+rVV10": 1.09, "PBEsol": 0.98, "HSE06": 1.34, "DD-PBE0": 1.3}, "r²SCAN": {"lowest_site": {"film's_bonds_changed": "none", "neighbours_Å": "none (the nearest is O at 3.81)", "cell's_moment_μB": 0, "highest_filled_level": {"over_the_film's_valence_edge_eV": 1.05, "share_on_the_guest": 0.84}, "film's_strain_energy_eV": 0.0, "atoms_within_3.6_Å_of_the_guest_xyz": ""}, "highest_top": {"distance_from_the_lowest_site_Å": 6.7, "film's_bonds_changed_since_then": "none", "neighbours_Å": "none (the nearest is O at 2.72)", "cell's_moment_μB": 0, "highest_filled_level": {"over_the_film's_valence_edge_eV": 2.16, "share_on_the_guest": 0.66}, "film's_strain_energy_eV": 0.29, "atoms_within_3.6_Å_of_the_guest_xyz": "O 2.12 -0.45 1.64; O -2.66 0.64 0.03; O -0.21 0.68 -2.76; O -0.03 -1.60 2.66; O 2.74 -1.56 -0.67; O -1.60 2.57 -1.30; Si 3.23 -0.58 0.48; O 1.15 -1.65 -2.77; Si 1.56 -1.64 2.57; O -2.50 -0.84 2.19; Si -0.12 -0.84 -3.33; Si -2.63 2.28 -0.05; Si -3.38 -0.52 0.89; Si -0.79 2.20 -2.67"}, "hops": [{"top_eV": 1.12, "neighbours_at_the_top_Å": "none (the nearest is O at 2.77)", "next_site_eV": 0.41, "neighbours_there_Å": "none (the nearest is O at 3.00)", "guest_moves_Å": 5.2, "film's_largest_move_Å": 0.1}, {"top_eV": 1.13, "neighbours_at_the_top_Å": "none (the nearest is O at 2.72)", "next_site_eV": 0.0, "neighbours_there_Å": "none (the nearest is O at 3.81)", "guest_moves_Å": 8.4, "film's_largest_move_Å": 0.1}], "film's_bonds_changed_at_the_end": "none", "lasting_change_in_the_film_eV": 0.0}}}, "run_times": ["further relaxations at one charge, in r²SCAN at the searches' cutoff, in our DFT code, 2 runs (111 atoms): 46 to 53 s each on one H100.", "a stretch of the search for hops, in r²SCAN at the searches' cutoff, in our DFT code, 2 runs (111 atoms): 98 to 268 s each on one H100.", "single points in r²SCAN, with the search for lower states, in our DFT code, 4 runs (110 to 111 atoms): 133 to 359 s each on 8 vCPUs (AMD EPYC 9755).", "single points in r²SCAN, then r²SCAN+rVV10, then PBEsol, with the search for lower states, in our DFT code, 6 runs (111 atoms): 87 to 146 s each on 8 vCPUs (AMD EPYC 9755).", "single points in HSE06, then DD-PBE0, with the search for lower states, in our DFT code, 6 runs (111 atoms): 15 to 26 s each on one H100.", "relaxations of the film with the guest taken out, in r²SCAN at the searches' cutoff, in our DFT code, 2 runs (110 atoms): 101 to 126 s each on 4 vCPUs (AMD EPYC 9755)."]}